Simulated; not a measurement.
{"formula": "BaGeO3", "space_group": "C2/c", "property": "point defect", "of": {"defect": "N on O's site", "site": ["O", "8f", 0.1093, 0.3078, 0.7484]}, "method": {"name": "HSE06 supercell at one k-point, with the atoms held where r²SCAN left them after a search in PBEsol, and corrected for its size", "program": "VASP 6.6.1, with our DFT code for the band gap and the permittivities, and pydefect 0.10.1 for the correction"}, "notes": ["The remaining notes are on the crystal's structure and ground state.", "The gap in r²SCAN is typically 20 to 30% too narrow, by our tests."], "caution": "Some of these results are doubtful; see the notes after them.", "values": {"stable_charges": null, "transition_levels": null}, "structure": {"cell": {"a": 13.221, "b": 7.651, "c": 11.681, "beta": 111.69}, "sites": [["Ba", "4c", 0.25, 0.25, 0], ["Ba", "8f", 0.0869, 0.2404, 0.4993], ["Ge", "4e", 0, 0.8319, 0.25], ["Ge", "8f", 0.1243, 0.4577, 0.2468], ["O", "4e", 0, 0.3635, 0.25], ["O", "8f", 0.0479, 0.069, 0.8919], ["O", "8f", 0.1093, 0.3078, 0.7484], ["O", "8f", 0.1253, 0.409, 0.1037], ["O", "8f", 0.2212, 0.4085, 0.3885]], "relaxed_in": "r²SCAN", "starting_structure": "a calculated one from the Alexandria database"}, "ground_state": {"method": "r²SCAN", "program": "our DFT code", "energy_above_hull_meV_per_atom": 0, "magnetic_order": "none"}, "notes_on_the_results": {"notes": ["Charges from +3 to −1 were calculated, in a supercell of 90 atoms whose images lie 11.7 Å apart. There, at one mean-value k-point, away from Γ, VASP relaxed 18 defect structures with PBEsol, and then, with r²SCAN, the best at each charge that the defect held. A relaxation stops, often at its first step in the second functional, once it is predicted to gain under 4 meV more in the first or 8 meV in the second, and that gain is counted. One that runs out of steps may have up to 50 meV left. The size correction (after Kumagai and Oba) uses a static permittivity of 7.2 to 8.8 by axis. Of three sites it is on the one that is lowest at a charge of −1, by 0.97 and 0.97 eV in PBEsol. Its other charges were started only there, and on another site its levels may differ. Of the five sites that O has, only three were calculated.", "VASP then ran HSE06 on five of the defect's structures and on the perfect cell, with the atoms held. Those are the states that were stable in r²SCAN or might become so, and the hybrid hasn't tested any other charge. The valence-band top is the perfect cell's highest level, moved by r²SCAN's step from its k-point to the true top, and the gap of 5.4 eV is HSE06's by our DFT code.", "Its levels in HSE06 aren't settled, since not every run finished soundly.", "Counting from the valence-band top, the study from r²SCAN's energies, in the same gap, has (+2/0) at 0.51 eV; (0/−1) at 2.36 eV.", "These further numbers aren't settled. By HSE06's own states, at +2, +1, 0 and −1, (+2/0) lies 0.62 eV above the valence-band top, and (0/−1) lies 2.29 eV above the valence-band top."], "on_the_method": {"known_error": "Only two deep acceptors' levels were checked, which were 0.06 and 0.13 eV deeper than measured."}}, "run_times": {"this_property": ["Our DFT code, r²SCAN single point (30 atoms, 18 k-points): 13 s on 4 vCPUs (AMD EPYC).", "Our DFT code, HSE06 single point with band energies (30 atoms, 15 k-points, bands at 1 k-point): 3.1 min on 16 vCPUs (AMD EPYC).", "Our DFT code, r²SCAN single point with band energies (30 atoms, 42 k-points, bands at 4 k-points): 9 s on 16 vCPUs (AMD EPYC).", "Our DFT code, r²SCAN DFPT Γ-point phonons, permittivity and Born charges with their ground state (30 atoms, 18 k-points, further k-points of its own for the field's response): 1.8 min on 16 vCPUs (AMD EPYC).", "pydefect, finite-size charge corrections, 22 runs: 2 to 4 s each on 4 vCPUs (AMD EPYC), summing to 56 s.", "Its runs, timed or not, include those on the perfect crystal, and the semilocal search for the defect's structures."]}}